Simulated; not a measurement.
{"formula": "IrSe2", "space_group": "Pnma", "property": "the band gap in the modified Becke–Johnson potential, a semilocal stand-in for a hybrid", "method": {"name": "the mBJ potential, starting from the crystal as relaxed in r²SCAN", "program": "VASP 6.6.1", "run_in": "mBJ", "in_general": "Tran and Blaha's potential (2009) is made for gaps. It is self-consistent on the ground state's structure and magnetic order, without spin–orbit coupling. In our tests against measured gaps, it erred by 0.2 eV without bias for 29 common s–p semiconductors, where r²SCAN was 0.55 too low. mBJ averaged 0.7 too low for wide-gap insulators, 0.4 for empty d shells and 1.3 for copper(I). Open d shells can be far off. VASP gives the potential and its levels, and our own scripts find the band edges.", "caveats": ["The authors of mBJ fitted its two parameters to the measured band gaps of 23 solids, and this crystal may have been among them."]}, "values": {"band_gap_in_mBJ_in_eV": 0.36, "excess_of_the_least_direct_gap_over_the_band_gap_in_mBJ_in_eV": 0.35}, "structure": {"cell": {"a": 21.147, "b": 3.762, "c": 5.98}, "sites": [["Ir", "4c", 0.0764, 0.25, 0.0692], ["Ir", "4c", 0.3048, 0.25, 0.057], ["Se", "4c", 0.1223, 0.25, 0.4501], ["Se", "4c", 0.2617, 0.25, 0.6814], ["Se", "4c", 0.3614, 0.25, 0.4264], ["Se", "4c", 0.491, 0.25, 0.7236]], "relaxed_in": "r²SCAN", "starting_structure": "a measured one from the Crystallography Open Database"}, "notes_on_the_results": {"notes": ["Band gap in mBJ, by VASP, on the structure that r²SCAN gave: 0.36 eV, indirect, from a point near k = (0, 0.15, 0) to the zone-boundary point k = (0, 0.5, 0.5). The least direct gap is 0.71 eV, at a point near k = (0, 0, 0.1). Here k is in the reciprocal axes of the conventional cell.", "The potential's strength c, which follows from the cell's mean of |∇ρ|/ρ, is 1.26. Becke and Johnson's own potential has c = 1.", "Band gap in r²SCAN itself, by our DFT code in the ground state: 0.24 eV, indirect, from a point near k = (0, 0.15, 0.05) to the zone-boundary point k = (0, 0.5, 0.5)."]}, "run_times": {"this_calculation": ["VASP, mBJ ground state and band-edge search (24 atoms, 40 k-points): 16 min on 16 vCPUs (AMD EPYC)."]}}